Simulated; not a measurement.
{"formula": "K2FeCl5·H2O", "space_group": "Pnma", "property": "Bader charges", "method": {"name": "r²SCAN+U (U = 2.5 eV on Fe), with Bader's analysis of the density", "program": "our DFT code", "known_error": "In our tests on over 100 crystals, our DFT code's and VASP's mean charges of an element differed by 0.01 e in the median, and by about 0.3 e at most, in perchlorates, where our DFT code's match a calculation with all the electrons."}, "notes": ["A Bader charge is not an oxidation state: in a salt it's usually smaller, and in an alloy it also counts how the atoms share the space.", "Our own script averages the atoms' charges, and gives any maximum of the density on a bond between two like atoms of a non-metal or metalloid to those atoms.", "The remaining notes are on the crystal's structure and ground state.", "In our tests on five chlorides and bromides, the gap in r²SCAN with a U was up to 1.5 eV too narrow.", "r²SCAN+U can choose the wrong magnetic order, or give one to a crystal that really has none."], "structure": {"cell": {"a": 13.613, "b": 9.428, "c": 7.325}, "sites": [["K", "8d", 0.1497, 0.0022, 0.1304], ["Fe", "4c", 0.3906, 0.25, 0.1947], ["O", "4c", 0.0167, 0.25, 0.4608], ["H", "8d", 0.0371, 0.1664, 0.5301], ["Cl", "4c", 0.2495, 0.25, 0.3797], ["Cl", "4c", 0.2923, 0.25, 0.9232], ["Cl", "4c", 0.4924, 0.25, 0.4654], ["Cl", "8d", 0.1008, 0.4973, 0.6912]], "relaxed_in": "r²SCAN+U (U = 2.5 eV on Fe)", "starting_structure": "a measured one from the Crystallography Open Database"}, "values": {"mean_charges_e": {"K": 0.88, "Fe": 1.75, "O": -1.25, "H": 0.63, "Cl": -0.7}, "mean_basin_volumes_Å3": {"K": 21.8, "Fe": 8.8, "O": 17.0, "H": 2.0, "Cl": 32.3}}, "ground_state": {"method": "r²SCAN+U", "program": "our DFT code", "energy_above_hull_meV_per_atom": 0, "magnetic_order": "antiferromagnetic"}, "run_times": {"this_property": ["Our DFT code, r²SCAN+U single point with Bader charges (44 atoms, 48 k-points, spin-polarised): 2.7 min on 16 vCPUs (AMD EPYC)."]}}